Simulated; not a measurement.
{"formula": "UO2(SeO4)", "space_group": "P2_1/c", "property": "band gap", "method": {"name": "HSE06, without phonons or spin–orbit coupling, but for the values that name the coupling", "program": "dft", "known_error": ""}, "notes": ["The change that spin–orbit coupling makes to the gap is from HSE06 made self-consistent with it.", "HSE06's band edges weren't searched for again with the coupling, so its gap with that may really be narrower."], "caution": "The crystal's structure or ground state is in some doubt; see the notes after the results.", "structure": {"cell": {"a": 6.921, "b": 5.604, "c": 13.374, "beta": 104.11}, "sites": [["U", "4e", 0.1641, 0.2098, 0.3508], ["Se", "4e", 0.2972, 0.5505, 0.6121], ["O", "4e", 0.0745, 0.015, 0.7827], ["O", "4e", 0.1554, 0.7147, 0.1148], ["O", "4e", 0.1978, 0.1209, 0.0142], ["O", "4e", 0.2334, 0.5676, 0.91], ["O", "4e", 0.3235, 0.1062, 0.2183], ["O", "4e", 0.4847, 0.1413, 0.8988]], "relaxed_in": "r²SCAN", "starting_structure": "a calculated one from the Materials Project"}, "values": {"band_gap_eV": 4.39, "gap_type": "direct", "valence_top_at": "Γ", "conduction_bottom_at": "Γ", "least_direct_gap_eV": 4.39, "band_gap_with_spin_orbit_eV": 4.07, "least_direct_gap_with_spin_orbit_eV": 4.07}, "ground_state": {"method": "r²SCAN", "program": "dft", "energy_above_hull_meV_per_atom": 0, "band_gap_eV": 2.59, "band_gap_with_spin_orbit_eV": 2.21, "magnetic_order": "none"}, "notes_on_the_results": {"notes": ["A uranyl group also absorbs light from about 2.5 eV (Skrodzki et al., 2018, Sci. Rep. 8, 11629), by an excitation within the group, which a band gap leaves out.", "The remaining notes are on the crystal's structure and ground state.", "The ground state's band edges weren't searched for again with spin–orbit coupling, so its gap with that may be too wide."]}, "run_times": {"this_property": ["HSE06 single point with band energies (32 atoms, 24 k-points, bands at 4 k-points): 3.5 min on 32 vCPUs (AMD EPYC).", "HSE06 single point with band energies (32 atoms, 9 k-points, bands at 1 k-point): 1.7 min on 16 vCPUs (AMD EPYC).", "HSE06+SOC single point with band energies (32 atoms, 9 k-points, bands at 1 k-point): 7.8 min on 32 vCPUs (AMD EPYC).", "Together these used 6.4 vCPU-hours."]}}